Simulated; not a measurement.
{"formula": "La4Ru2Ag5", "space_group": "P2/m", "property": "plasma frequency and Fermi velocity", "method": {"name": "r²SCAN", "program": "The DFT code and BoltzTraP2 26.3.1", "known_error": "In our tests on 28 metals, its plasma frequencies missed the measured ones by 13% in the median and were mostly too high, most of all in the magnets Fe and FeSn, at 1.7 and 2.6 times the measured."}, "notes": ["BoltzTraP2 interpolated the bands from 4224 irreducible k-points. The sums over the Fermi surface are at 300 K, without spin–orbit coupling. The plasma frequency is Drude's, unscreened. All electrons are taken to have one mean free path λ, which isn't calculated. Correlations that make electrons heavier are left out."], "values": {"plasma_frequency_eV": 2.68, "rms_fermi_velocity_1e5_m_per_s": 3.64, "resistivity_times_mean_free_path_1e-16_ohm_m2": 26.6, "lowest_plasma_frequency_eV": 2.36, "highest_plasma_frequency_eV": 2.97, "resistivity_times_mean_free_path_along_best_axis_1e-16_ohm_m2": 23.2, "resistivity_times_mean_free_path_along_worst_axis_1e-16_ohm_m2": 33.5}, "structure": {"cell": {"a": 7.489, "b": 4.106, "c": 8.794, "beta": 96.27}, "sites": [["La", "2m", 0.2689, 0, 0.595], ["La", "2m", 0.2959, 0, 0.1628], ["Ru", "2n", 0.4522, 0.5, 0.3581], ["Ag", "1b", 0, 0.5, 0], ["Ag", "2n", 0.0507, 0.5, 0.3383], ["Ag", "2n", 0.3358, 0.5, 0.8821]], "relaxed_in": "r²SCAN", "starting_structure": "a calculated one from the Alexandria database"}, "ground_state": {"method": "r²SCAN", "program": "dft", "energy_above_hull_meV_per_atom": 50, "magnetic_order": "none"}, "notes_on_the_results": {"notes": ["The plasma frequency is 2.97 eV along b, 2.67 at 3° from [10−1] and 2.36 at 12° from [101], with a root mean square of 2.68. On their own k-mesh, these sums have 0.51 states per eV and atom at the Fermi level.", "The resistivity times λ is 23.2 × 10⁻¹⁶ Ω m² along b, 25.0 along [10−1] and 33.5 at 11° from [101], with a harmonic mean of 26.6."]}, "run_times": {"this_property": ["r²SCAN single point with band energies, 13 runs (11 atoms, 180 k-points): from 15 s (bands at 84 k-points) to 53 s (bands at 1,056 k-points) on 16 vCPUs (AMD EPYC), summing to 8.2 min.", "BoltzTraP2, band interpolation and Boltzmann transport, 4 runs (11 atoms): from 3 s (6 bands, 84 irreducible k-points) to 15 s (8 bands, 1,547 irreducible k-points) on 4 vCPUs (AMD EPYC), summing to 25 s.", "BoltzTraP2, band interpolation and Boltzmann transport (11 atoms, 8 bands, 4,224 irreducible k-points): 96 s on 32 vCPUs (AMD EPYC).", "Together these used 3.1 vCPU-hours."]}}